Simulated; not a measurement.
{"formula": "Li2WBr6", "space_group": "R-3", "property": "Bader charges", "method": {"name": "r²SCAN+U+rVV10 (U = 3 eV on W), with Bader's analysis of the density", "program": "our DFT code", "known_error": "In our tests on over 100 crystals, our DFT code's and VASP's mean charges of an element differed by 0.01 e in the median, and by about 0.3 e at most, in perchlorates, where our DFT code's match a calculation with all the electrons."}, "notes": ["A Bader charge is not an oxidation state: in a salt it's usually smaller, and in an alloy it also counts how the atoms share the space.", "Our own script averages the atoms' charges, and gives any maximum of the density on a bond between two like atoms of a non-metal or metalloid to those atoms.", "The values leave out spin–orbit coupling.", "The remaining notes are on the crystal's structure and ground state.", "The magnetic orders were compared without spin–orbit coupling, which is strong on W, and can change which is lowest.", "r²SCAN+U+rVV10 can choose the wrong magnetic order, or give one to a crystal that really has none."], "caution": "The crystal's structure or ground state is in some doubt; see the notes after the results.", "structure": {"cell": {"a": 6.597, "c": 18.393}, "sites": [["Li", "6c", 0, 0, 0.3323], ["W", "3a", 0, 0, 0], ["Br", "18f", 0.0027, 0.3183, 0.0804]], "relaxed_in": "r²SCAN+U+rVV10 (U = 3 eV on W)", "starting_structure": "a calculated one, made by putting other elements into a structure from the Materials Project or the Crystallography Open Database and relaxing it with the learned potential PET-OMat"}, "values": {"mean_charges_e": {"Li": 0.91, "W": 1.85, "Br": -0.61}, "mean_basin_volumes_Å3": {"Li": 3.8, "W": 14.4, "Br": 34.8}}, "ground_state": {"method": "r²SCAN+U+rVV10", "program": "our DFT code", "energy_above_hull_meV_per_atom": 0, "magnetic_order": "ferromagnetic", "kind_of_order_is_decided_in_this_method": false}, "notes_on_the_results": {"notes": ["The remaining notes are on the crystal's structure and ground state.", "The magnetic order is undecided, since the lowest states are too close to rank with confidence.", "The gap depends on the order: in r²SCAN+U+rVV10 and on the same k-points, another state, with opposed spins and no net moment, has a gap that is 0.26 eV wider.", "The gap in r²SCAN+U+rVV10 may be too narrow, but a U on Mo or W can also open a gap in a crystal that is really a metal."]}, "run_times": {"this_property": ["Our DFT code, r²SCAN+U+rVV10 single point with Bader charges (9 atoms, 200 k-points, spin-polarised): 21 s on 16 vCPUs (Intel Xeon)."]}}